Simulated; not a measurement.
{"step": "WOCl4* → WCl4* + O*", "covered_by": "W*, 23 in the cell, or 18.5 a nm²", "face": "tetragonal WSi₂(112)", "about": "Part of a network of reactions for the thermal atomic layer deposition of WSi2 on itself. The slab was cut from the crystal at rev-vdW-DF2's lattice (a = 3.226, c = 7.858 Å), and is 8.4 Å thick, with its lowest 57% of atoms held and Si outermost. In rev-vdW-DF2 it had the lowest surface energy of 19 endings of 9 low-index faces that aren't polar, each in its smallest cell, at chemical potentials midway between those of the film's equilibria with its two neighbouring solids. In rev-vdW-DF2's tests of this slab with Cl, CO and an adatom, a finer k-mesh than the energies' moved an energy of adsorption by up to 0.005 eV (0.3%), a wider cell (where the site was the same) by 0.04 eV (2.4%), and more held layers by 0.09 eV (5.5%), where the percentages are of those energies' mean size. Its outer atoms shift off their symmetric places, in patterns that lie within 0.02 eV a cell of one another. The film is taken to be this form of the crystal, though it may grow in another, or be amorphous.", "method": "Plane-wave PAW DFT in our DFT code. rev-vdW-DF2 made the structures and vibrations, from starts that learned potentials proposed, and r²SCAN+rVV10, optB88-vdW and RPBE are single points on those structures. optB88-vdW is close kin to rev-vdW-DF2, so their agreement shows little. RPBE has no dispersion, so it binds large fragments too weakly, to the slab and to each other. A star marks what is adsorbed. Energies are electronic, with no zero-point energy unless they say so. PET-MAD ran with D3 dispersion. The slab is W24Si60, with its lowest 48 atoms held, in a cell of 1.24 nm² by 27.5 Å, with a dipole correction. Its k-mesh is 2×2 shifted for structures and 3×3 for energies, which are extrapolated from a Gaussian smearing of 0.2 eV. Each energy had a search for lower electronic states. rev-vdW-DF2's also tested for a magnet, and the other methods have spin only where it found one. In a bond or a structure the slab's atoms are marked (s) and the layer's (l), and z is from the slab's highest atom under the layer alone. Atoms count as bonded within 1.22 times the sum of their covalent radii plus 0.1 Å, and hollows of different stacking aren't told apart. Wavenumbers are with the slab held still, so by the reduced mass the stretch of a bond to one of its atoms is too low, by up to about half where that atom is much the lighter. The layer is held still too, so the stretch of a heavy atom's bond to one of its light atoms can be several times too low. The layer serves as the surface. Its atoms stay near their places in the lowest arrangement found in which all touch the slab, and none of the slab's moves by over about 1.8 Å. Each energy is taken against that layer alone. Whatever the equation names is added to the whole layer. Whether such a layer would form, or last at a process's temperature, isn't tested here. Each reactant and product is at its lowest found, in a cell of its own with the whole layer.", "the_layer_alone_in_rev-vdW-DF2": {"copies_by_their_bonds": {"W to 1 Si": 8, "W to 5 Si and 2 W": 5, "W to 2 Si": 4, "W to 3 Si and 1 W": 3, "W to 2 Si and 1 W": 2, "W to 5 Si and 1 W": 1}, "contacts_of_bonding_length_between_copies": {"W–W": 73}}, "search": "The learned potential PET-MAD began 36 scans and 80 guesses with the bonds half made, and refined the lowest. Another search began from a low pose of WOCl4* that DFT had relaxed, and DFT also tried pulling that apart. DFT tried only the lowest few paths, and a lower one may exist. Moves between sites are taken to be faster than the step.", "known_errors": ["Against 15 barriers of small molecules on Ru, Rh, Ir and NiAl, derived from measurements (three are those of functionals that match molecular beams, one of them RPBE), the mean absolute error was 0.41 eV (46% of the mean size) in rev-vdW-DF2, 0.50 (55%) in r²SCAN+rVV10, 0.35 (39%) in optB88-vdW and 0.16 (18%) in RPBE. On average rev-vdW-DF2 put the 7 from the gas 0.56 eV (77%) too low, the 5 splittings on the surface 0.29 eV (31%) too low and the 3 recombinations 0.28 eV (22%) too high. In rev-vdW-DF2, 29 differences between them of over 0.2 eV (0.87 on average) were 58% off, and 86% had the right sign. So rev-vdW-DF2 missed our pass mark (0.2 eV and 25%, with differences under 50% off and 85% right in sign). RPBE met it. Trends between faces are barely tested. No measured case had a halogen, a precursor or a large ligand, or was on Mo or a silicide.", "In all 26 whole reactions that were checked against tabulated enthalpies (of metal halides, carbonyls and RuO₄), all four methods put the way from the gaseous precursor to the film too far uphill, by a mean 1.6 to 1.9 eV a molecule (47% to 57% of the mean size). Their spread doesn't show this error, and how it's shared among the steps is unknown.", "That check is of clean faces. Among spectators only two values were checked, water's binding among O on Ru and CO's barrier to burning among O on Rh (with 0.44 of a layer, against the measured 0.5), and the mean absolute error was 0.18 eV (20% of the mean size) in rev-vdW-DF2, 0.33 (37%) in r²SCAN+rVV10, 0.18 (21%) in optB88-vdW and 0.27 (30%) in RPBE. These are too few for a pass.", "A lower arrangement may exist. A fragment that is no step's reactant has seldom had such a start.", "Of 161 random states and tops on covered faces, a search twice as long from another seed found one lower by over 0.1 eV for 29 (18%), by 1.12 eV at most, and only a higher one for 25. It found one for 1 of the 2 that had none.", "In 14 random cases with no spin in the narrower cells, VASP's r²SCAN+rVV10 gave the saddles' heights over their two ends within 0.008 eV of this program's on average (1.0% of their mean size), and 0.04 eV at worst."], "outcome": "The top is a saddle that was converged on DFT's forces, with a negative curvature along its mode. DFT relaxations from its two sides gave the structures before and after it. Those could stop at 0.05 eV/Å, so either may be a shelf and no true minimum.", "top_above_the_reactants_eV": {"covered": {"r²SCAN+rVV10": 0.76, "optB88-vdW": 0.64, "RPBE": 0.53}}, "top_above_the_free_molecule_eV": {"covered": {"rev-vdW-DF2": -6.54, "r²SCAN+rVV10": -7.39, "optB88-vdW": -6.56, "RPBE": -4.85, "range": "2.54 eV, 40% of their mean size (0.85 eV without RPBE)", "signs": "agree"}, "clean": {"r²SCAN+rVV10": -1.58, "optB88-vdW": -1.28, "RPBE": 0.41}}, "rise_of_the_top_from_the_clean_face_eV": {"r²SCAN+rVV10": -5.8, "optB88-vdW": -5.29, "signs": "agree"}, "rates": {"about": "By transition-state theory, at kT/h over the highest in free energy of the top and the two sides, with no tunnelling, diffusion or count of equivalent paths. Where two fragments meet, a constant is per site, and is to be multiplied by both coverages. The adsorbate's atoms vibrate harmonically on a rigid slab, with imaginary modes and those under 50 cm⁻¹ raised to that, which understates the entropy of what is loosely bound. They leave out the layer's own vibrations and the entropy of its arrangements. The products apart have no energy here, so no rise to them is counted.", "°C": [200, 300, 400], "forward": {"rev-vdW-DF2_zero_point_change_to_the_top_eV": -0.01, "rev-vdW-DF2_prefactor_over_the_top_at_300_°C_per_s": "4.4e+12", "log10_rate_constant_per_s": {"rev-vdW-DF2": [4.5, 5.9, 7.0], "r²SCAN+rVV10": [4.7, 6.1, 7.1], "optB88-vdW": [6.0, 7.2, 8.0], "RPBE": [7.1, 8.1, 8.8], "range": [2.6, 2.2, 1.8], "range_without_RPBE": [1.5, 1.3, 1.0]}}, "from_the_gas": {"about": "Of an ideal gas that is trapped at every collision, and then either leaves or takes this step, on 15 sites a nm².", "collisions_per_site_and_s_at_10_Pa": [4400.0, 4000.0, 3700.0], "log10_chance_per_collision": {"rev-vdW-DF2": [0.0, 0.0, 0.0], "r²SCAN+rVV10": [0.0, 0.0, 0.0], "optB88-vdW": [0.0, 0.0, 0.0], "RPBE": [0.0, 0.0, 0.0], "range": [0.0, 0.0, 0.0], "range_without_RPBE": [0.0, 0.0, 0.0]}}}, "in_rev-vdW-DF2": {"apart": {"WOCl4*": "W to 4 W; Cl to 2 W (×3); O to 2 W"}, "along_the_path": {"before": {"eV_against_the_top_on_the_structures_mesh": -0.12, "parting_W1–O6_Å": 2.11, "bonded": "W to 3 W; Cl to 1 W (×3); O to 2 W"}, "top": {"eV_against_the_top_on_the_structures_mesh": 0.0, "parting_W1–O6_Å": 2.65, "bonded": "W to 3 W; Cl to 1 W (×3); O to 2 W"}, "after": {"eV_against_the_top_on_the_structures_mesh": -1.37, "parting_W1–O6_Å": 3.71, "bonded": "W to 5 W; Cl to 2 W; Cl to 1 W (×2); O to 3 W"}}, "at_the_top": {"bonds_to_the_slab_Å": {"W1–W(l)": [2.59, 2.7, 3.16], "Cl2–W(l)": [2.42], "Cl3–W(l)": [2.39], "Cl5–W(l)": [2.33], "O6–W(l)": [1.97, 1.97]}, "own_bonds_Å": {"W1–Cl2": 2.46, "W1–Cl3": 2.41, "W1–Cl4": 2.37, "W1–Cl5": 2.57}, "bader_charge_e": -2.0, "bader_charges_e": {"W1": 1.18, "Cl2": -0.55, "Cl3": -0.51, "Cl4": -0.54, "Cl5": -0.54, "O6": -1.04}, "work_function_eV": {"the_layer_alone": 4.53, "with_it": 5.19}, "wavenumbers_cm-1": "14 44 62 69 96 112 131 143 178 188 236 238 255 301 313 317 331 563", "structure_Å": "W1 0.00 0.00 4.01; Cl2 1.61 -1.79 4.50; Cl3 1.64 1.75 4.26; Cl4 -0.46 0.56 6.26; Cl5 -1.76 -1.77 4.63; O6 -1.71 1.99 3.66; W(l) 1.43 1.07 1.98; W(l) -1.39 0.92 2.03; W(l) 0.07 -1.31 1.14; W(l) 2.44 -2.13 2.26; W(l) -1.90 -2.43 2.40; W(l) -2.42 3.39 2.47"}}, "notes": ["Past the top further bonds part, to give WCl3* + Cl* + O*, so the path doesn't end at the equation's products."], "doubts": ["Some of these results are doubtful; see the notes after them."], "notes_on_the_results": {"doubts": ["In rev-vdW-DF2 3 of 5 starts of WOCl4* didn't stay as they were. The lowest of those became WOCl2* + 2 Cl*, 1.00 eV below the given state, which may be short-lived.", "On PET-MAD 101 of 112 starts of WOCl4* broke up, so it may split as it lands. Its state is only the lowest that stayed whole.", "On a rigid slab the saddle has no imaginary mode, so its lowest one is left out of the rates.", "The layer itself may not last. In rev-vdW-DF2 a structure of it in which a copy rose out of contact with the slab lay 0.14 eV lower, and was set aside.", "The clean face's top moves distant atoms of the slab by up to 0.54 Å, so its energy may include a change of the face itself."]}, "run_times": ["a search for a fragment's layers with the learned potential PET-MAD (112 atoms): 5,081 s on 16 vCPUs (AMD EPYC).", "anneals by molecular dynamics, and relaxations with a learned potential, and not DFT (107 atoms): 39 s on one shared H100.", "relaxations with a learned potential, and not DFT (107 atoms): 2 s on one shared H100.", "rev-vdW-DF2 relaxation of a slab in our DFT code, 5 runs (107 atoms): 163 to 274 s each on 16 vCPUs (AMD EPYC, Intel Xeon).", "rev-vdW-DF2 single point on a slab in our DFT code, with a search for lower electronic states, 4 runs (107 to 113 atoms): 27 to 724 s each on 16 vCPUs (AMD EPYC, Intel Xeon).", "a search for a fragment's poses with the learned potential PET-MAD (113 atoms): 1,614 s on 16 vCPUs (AMD EPYC).", "a search for a step's saddles with the learned potential PET-MAD, 2 runs (113 atoms): 3,762 to 4,101 s each on 16 vCPUs (AMD EPYC).", "rev-vdW-DF2 search for a saddle and its ends in our DFT code, with the learned potential PET-MAD choosing the steps, 3 runs (113 atoms): 2,365 to 5,905 s each on 16 vCPUs (Intel Xeon).", "r²SCAN+rVV10 single point on a slab in our DFT code, with a search for lower electronic states, 2 runs (107 to 113 atoms): 346 to 396 s each on 16 vCPUs (Intel Xeon).", "optB88-vdW single point on a slab in our DFT code, with a search for lower electronic states, 2 runs (107 to 113 atoms): 53 to 64 s each on 16 vCPUs (AMD EPYC, Intel Xeon).", "RPBE single point on a slab in our DFT code, with a search for lower electronic states, 2 runs (107 to 113 atoms): 47 to 68 s each on 16 vCPUs (AMD EPYC, Intel Xeon).", "rev-vdW-DF2 relaxation of a held top in our DFT code, with the learned potential PET-MAD choosing the steps (113 atoms): 483 s on 16 vCPUs (Intel Xeon).", "rev-vdW-DF2 force constants of an adsorbate by finite differences in our DFT code (113 atoms): 1,382 s on 16 vCPUs (Intel Xeon)."]}